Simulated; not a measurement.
{"material": "C2/m NbSb₂(20-1) on P4/nmm CuMnAs(001)", "family": "joints between two conductors", "design": {"substrate": "CuMnAs", "film": "NbSb2", "fit": 1}, "method": "One abrupt interface between two stoichiometric slabs in vacuum, at 0 K, with the film strained to the substrate. Indices are on the axes of each space group's standard setting. Each crystal was relaxed beforehand in r²SCAN+rVV10 in VASP. The learned potential PET-MAD ranked its faces and endings, and with D3 chose the arrangement, and but for magnetic metals and some other magnets set the film's thinning and inner displacements and each slab's far face, which DFT holds as they are. r²SCAN+rVV10 in our DFT code (PAW, 480 eV, dipole correction) relaxed up to 6 Å on each side of the interface, and the same atoms of each slab alone, for up to three pairs of endings. The values are those of the pair with the highest work of separation less the cost of its two cuts, which is the potential's less what the bare slabs gain in DFT.", "check_against_measurements": {"summary": "The works were compared with published values for 30 pairs. The 6 pairs of solid elements, whose values rest on estimated surface energies, were 0.27 J/m² off (root mean square), but the 24 of a metal on a carbide, nitride or boride, mostly measured as liquid drops and then raised by 28% (the median by which the solid metals' calculated surface energies exceed their liquids' measured surface tensions), were 1.3 J/m² too high on average, and their differences hardly beat predicting none (1.15 against 1.26 J/m²). The work functions of 41 faces, nearly all of elements, were 0.31 eV off, and 0.11 eV too low on average. Works between other compounds, and the distance, are unchecked. About a fifth of the library was added after this comparison: most of its magnets, ordered alloys and semimetals, every crystal of over 24 atoms, and those with Pr, Nd or a noble gas.", "properties": {"work of separation": {"bar": "missed, with an error in a change of 1.18 J/m², against a bar of 0.45 and 1.44 for predicting no change", "least_change_taken_as_resolved": "1.45 J/m²"}, "contact potential": {"bar": "missed, with an error in a change of 0.41 eV, against a bar of 0.30 and 0.82 for predicting no change", "least_change_taken_as_resolved": "0.45 eV"}}}, "warnings": ["r²SCAN often makes a magnetic metal's moments too large, as it may CuMnAs's.", "Nothing tests how far the two crystals would react in time, or whether this interface could be grown. Other faces, endings or oxygen contents can give very different values."], "caution": "Some of these results are doubtful; see the notes after them.", "substrate": {"formula": "CuMnAs", "space_group": "P4/nmm", "lattice_lengths_A": [3.777, 3.777, 6.269], "face": "(001)", "cells_in_the_ending": 1, "outer_planes_before_relaxing": "Cu₂, As at 1.7 Å, Mn at 2.1 Å", "on_the_relaxed_bare_face": "each element's outermost atom lies at a depth of 0.0 Å for Cu, 1.5 Å for As and 2.0 Å for Mn", "space_group_note": "The group is that without the spins. The cell was relaxed in a magnetic order of lower symmetry.", "bare_work_function_eV": 4.7}, "film": {"formula": "NbSb2", "space_group": "C2/m", "lattice_lengths_A": [10.262, 3.658, 8.371], "face": "(20-1)", "cells_in_the_ending": 1, "outer_planes_before_relaxing": "Sb, Sb at 0.3 Å, Nb at 1.0 Å, Nb at 2.1 Å", "on_the_relaxed_bare_face": "each element's outermost atom lies at a depth of 0.0 Å for Sb and 1.0 Å for Nb", "note": "The lattice lengths are the unstrained crystal's, and the bare levels the strained film's.", "bare_work_function_eV": 4.79}, "fit": "2 cells of NbSb₂(20-1) on 4 of CuMnAs(001), with [010] along [100], in 57.1 Å² and 84 atoms; the film is strained by +3.4% and +3.2% in the plane and −1.6% along its normal", "values": {"work_of_separation_J_per_m2": 2.27, "shortest_distance_across_A": 2.52, "contact_potential_eV": 0.09}, "standard_errors": {}, "definitions": {"work_of_separation_J_per_m2": "The energy to part the interface into two relaxed slabs, with the film still strained.", "shortest_distance_across_A": "The shortest distance between an atom of the substrate and one of the film.", "contact_potential_eV": "The film's work function less the substrate's, on the bare faces that join."}, "search": ["the learned potential PET-MAD, with D3's dispersion, relaxed 32 placings of 2 pairs of endings, and has a work of separation of 2.56 J/m² for this one", "CuMnAs ends, before relaxing and in one cell of its face, in Cu₂, As at 1.7 Å, Mn at 2.1 Å", "NbSb₂ ends, before relaxing and in one cell of its face, in Sb, Sb at 0.3 Å, Nb at 1.0 Å, Nb at 2.1 Å", "the potential has no spin, and was given Ti in place of Mn", "in the search, magnetic CuMnAs kept its bulk's structure throughout"], "other_endings": ["in the same DFT with CuMnAs ending in As, Mn at 0.5 Å, Mn at 2.5 Å, As at 3.0 Å, which ranks 1.21 J/m² behind: contact potential −0.50 eV and work of separation 1.11 J/m², with a bare work function of 5.29 eV for CuMnAs and Sb–Mn nearest across (its joined cell's furthest atom, of As, moved 0.30 Å)"], "bonding": "shortest distance across 2.52 Å (Sb–Cu, the film's atom first); contacts within 1.17 times their covalent radii and 0.7 Å of both atoms' shortest: Sb–Cu 14.0 per nm² at 2.52–2.61 Å, Nb–Cu 7.0 per nm² at 3.14–3.21 Å", "magnetism": ["bulk CuMnAs is antiferromagnetic, with 4.0 µB on Mn, which came lowest from 8 collinear starts in VASP's r²SCAN before it was relaxed, by 18 meV for each magnetic atom; longer and non-collinear orders weren't tried, and the real crystal's may differ", "in our DFT code's spheres, which differ from VASP's, its magnetic atoms nearest the interface have 3.9 µB on Mn, against 3.9 µB on Mn at the bare face; inside the slab they have 3.9 µB on Mn", "CuMnAs's cells are counted as magnetic ones, and its slab's moments needn't cancel", "with spins started as in the bulk, the joined cell has 0.7 µB, and its parts 1.1"], "moments_of_the_structures_atoms_bohr_magnetons": [-0.09, 3.99, -3.9, 0.03, 0.01, 0.01, 0.01, 3.92, -3.92, -0.01, -0.02, -0.04, -0.09, 3.99, -3.9, 0.03, 0.01, 0.01, 0.01, 3.93, -3.92, -0.0, -0.02, -0.01, -0.09, 3.99, -3.9, 0.03, 0.01, 0.01, 0.01, 3.92, -3.92, -0.01, -0.02, -0.04, -0.09, 3.99, -3.9, 0.03, 0.01, 0.01, 0.01, 3.93, -3.92, -0.0, -0.02, -0.01, 0.03, 0.04, 0.14, 0.06, -0.01, -0.0, -0.0, 0.01, 0.01, 0.02, -0.0, -0.0, -0.0, 0.01, -0.01, 0.01, -0.01, -0.01, 0.03, 0.04, 0.14, 0.06, -0.01, -0.0, -0.0, 0.01, 0.01, 0.02, -0.0, -0.0, -0.0, 0.01, -0.01, 0.01, -0.01, -0.01], "structure": {"cell_A": [[3.777, 0.0, 0.0], [0.0, 15.107, 0.0], [0.0, 0.0, 40.32]], "symbols": "As Mn Mn As Cu Cu As Mn Mn As Cu Cu As Mn Mn As Cu Cu As Mn Mn As Cu Cu As Mn Mn As Cu Cu As Mn Mn As Cu Cu As Mn Mn As Cu Cu As Mn Mn As Cu Cu Sb Sb Nb Nb Sb Sb Sb Sb Nb Nb Sb Sb Sb Sb Nb Nb Sb Sb Sb Sb Nb Nb Sb Sb Sb Sb Nb Nb Sb Sb Sb Sb Nb Nb Sb Sb", "substrate_atoms": 48, "positions_from_the_learned_potential_A": [[0.0, 0.0, 7.26], [1.89, 1.89, 7.74], [0.0, 0.0, 9.75], [1.89, 1.89, 10.22], [0.0, 1.89, 11.88], [1.89, 0.0, 11.88], [0.0, 0.0, 13.53], [1.89, 1.89, 14.01], [0.0, 0.0, 16.02], [1.89, 1.89, 16.49], [0.0, 1.89, 18.15], [1.89, 0.0, 18.15], [0.0, 3.78, 7.26], [1.89, 5.67, 7.74], [0.0, 3.78, 9.75], [1.89, 5.67, 10.22], [0.0, 5.67, 11.88], [1.89, 3.78, 11.88], [0.0, 3.78, 13.53], [1.89, 5.67, 14.01], [0.0, 3.78, 16.02], [1.89, 5.67, 16.49], [0.0, 5.67, 18.15], [1.89, 3.78, 18.15], [0.0, 7.55, 7.26], [1.89, 9.44, 7.74], [0.0, 7.55, 9.75], [1.89, 9.44, 10.22], [0.0, 9.44, 11.88], [1.89, 7.55, 11.88], [0.0, 7.55, 13.53], [1.89, 9.44, 14.01], [0.0, 7.55, 16.02], [1.89, 9.44, 16.49], [0.0, 9.44, 18.15], [1.89, 7.55, 18.15], [0.0, 11.33, 7.26], [1.89, 13.22, 7.74], [0.0, 11.33, 9.75], [1.89, 13.22, 10.22], [0.0, 13.22, 11.88], [1.89, 11.33, 11.88], [0.0, 11.33, 13.53], [1.89, 13.22, 14.01], [0.0, 11.33, 16.02], [1.89, 13.22, 16.49], [0.0, 13.22, 18.15], [1.89, 11.33, 18.15], [0.94, 7.28, 33.06], [0.94, 11.38, 32.86], [2.82, 9.29, 32.07], [0.94, 13.81, 31.03], [2.83, 11.7, 30.49], [0.94, 8.38, 30.09], [2.83, 6.45, 28.13], [2.83, 10.7, 27.8], [0.94, 8.58, 27.18], [2.83, 13.1, 26.07], [0.94, 10.97, 25.46], [2.83, 7.67, 25.13], [2.86, 13.3, 23.17], [0.93, 10.03, 22.8], [2.78, 7.91, 22.25], [0.99, 12.42, 21.11], [2.86, 10.35, 20.36], [0.81, 6.97, 20.28], [2.82, 14.83, 33.06], [2.83, 3.83, 32.86], [0.94, 1.73, 32.07], [2.83, 6.25, 31.03], [0.94, 4.14, 30.49], [2.83, 0.83, 30.09], [0.94, 14.01, 28.13], [0.94, 3.15, 27.8], [2.83, 1.02, 27.18], [0.94, 5.55, 26.07], [2.83, 3.42, 25.46], [0.94, 0.12, 25.13], [0.9, 5.76, 23.17], [2.83, 2.47, 22.8], [0.98, 0.35, 22.25], [2.77, 4.88, 21.11], [0.89, 2.8, 20.37], [2.95, 14.52, 20.28]], "relaxed_positions_A": [[0.0, 0.0, 7.26], [1.89, 1.89, 7.74], [0.0, 0.0, 9.75], [1.89, 1.89, 10.22], [0.0, 1.89, 11.88], [1.89, 0.0, 11.88], [0.01, -0.01, 13.54], [1.9, 1.88, 14.0], [0.06, -0.04, 16.02], [1.93, 1.91, 16.49], [0.06, 1.85, 18.07], [1.99, 0.02, 17.97], [0.0, 3.78, 7.26], [1.89, 5.67, 7.74], [0.0, 3.78, 9.75], [1.89, 5.67, 10.22], [0.0, 5.67, 11.88], [1.89, 3.78, 11.88], [0.01, 3.77, 13.56], [1.89, 5.65, 14.03], [0.03, 3.79, 16.06], [1.87, 5.62, 16.53], [-0.03, 5.62, 18.21], [2.07, 3.76, 18.21], [0.0, 7.55, 7.26], [1.89, 9.44, 7.74], [0.0, 7.55, 9.75], [1.89, 9.44, 10.22], [0.0, 9.44, 11.88], [1.89, 7.55, 11.88], [-0.01, 7.54, 13.54], [1.88, 9.43, 14.0], [-0.06, 7.52, 16.02], [1.84, 9.46, 16.49], [-0.06, 9.4, 18.07], [1.79, 7.57, 17.97], [0.0, 11.33, 7.26], [1.89, 13.22, 7.74], [0.0, 11.33, 9.75], [1.89, 13.22, 10.22], [0.0, 13.22, 11.88], [1.89, 11.33, 11.88], [-0.01, 11.32, 13.56], [1.89, 13.2, 14.03], [-0.03, 11.34, 16.06], [1.91, 13.18, 16.53], [0.04, 13.18, 18.21], [1.71, 11.31, 18.2], [0.93, 7.3, 33.08], [0.94, 11.41, 32.89], [2.82, 9.31, 32.09], [0.94, 13.83, 31.06], [2.82, 11.72, 30.52], [0.93, 8.41, 30.12], [2.82, 6.48, 28.16], [2.82, 10.73, 27.83], [0.94, 8.6, 27.21], [2.82, 13.13, 26.1], [0.94, 11.0, 25.49], [2.82, 7.7, 25.16], [2.86, 13.35, 23.18], [0.96, 10.06, 22.79], [2.8, 7.93, 22.22], [1.0, 12.46, 21.11], [2.9, 10.41, 20.33], [0.85, 6.99, 20.25], [2.82, 14.86, 33.08], [2.83, 3.85, 32.89], [0.93, 1.76, 32.09], [2.82, 6.28, 31.06], [0.94, 4.17, 30.52], [2.82, 0.86, 30.12], [0.94, 14.03, 28.16], [0.94, 3.18, 27.83], [2.83, 1.05, 27.21], [0.94, 5.57, 26.1], [2.83, 3.44, 25.49], [0.94, 0.14, 25.16], [0.9, 5.8, 23.18], [2.8, 2.51, 22.79], [0.96, 0.37, 22.22], [2.76, 4.91, 21.11], [0.86, 2.86, 20.33], [2.91, 14.53, 20.25]], "largest_force_eV_per_A": 0.077}, "notes_on_the_results": {"warnings": ["NbSb₂ has few states at its Fermi level, which its faces, strain or doping can therefore move, and it's calculated without spin–orbit coupling."]}, "run_times": ["structure search with the learned potential PET-MAD and D3 (84 atoms): 124 s on 16 vCPUs (Intel Xeon).", "r²SCAN+rVV10 relaxation of a slab in our DFT code, 5 runs (36 to 84 atoms): 80 to 1,162 s each on 16 vCPUs (Intel Xeon).", "r²SCAN+rVV10 single point of a slab in our DFT code, 2 runs (84 atoms): 551 to 1,347 s each on 60 vCPUs (AMD EPYC, Intel Xeon).", "r²SCAN+rVV10 single point of a slab in our DFT code, 3 runs (36 to 48 atoms): 151 to 469 s each on 16 vCPUs (Intel Xeon)."]}